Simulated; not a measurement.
{"formula": "TiMnRhGe", "space_group": "F-43m", "property": "effective masses", "method": {"name": "r²SCAN without spin–orbit coupling or phonons, as the bare bands' conductivity masses, averaged over each edge's carriers at 300 K", "program": "The DFT code and BoltzTraP2 26.3.1", "known_error": "We have no test on the edges of a gap that may lie between d levels, whose masses depend strongly on the functional."}, "notes": ["The distance to the next band is the least at one k-point, among the states within 0.1 eV of the edge.", "The remaining notes are on the crystal's structure and ground state.", "In an intermetallic compound, boride, carbide or silicide of a transition metal, the gap in r²SCAN can be too wide as well as too narrow."], "caution": "Some of these results are doubtful; see the notes after them.", "structure": {"cell": {"a": 5.942}, "sites": [["Ti", "4a", 0, 0, 0], ["Mn", "4c", 0.25, 0.25, 0.25], ["Rh", "4d", 0.75, 0.75, 0.75], ["Ge", "4b", 0.5, 0.5, 0.5]], "relaxed_in": "r²SCAN", "starting_structure": "a calculated one from the Open Quantum Materials Database"}, "values": {"electron_mass_mₑ": 2.4, "electron_density_of_states_mass_mₑ": 5.8, "effective_density_of_conduction_states_at_300_K_per_cm3": 3.5e+20, "conduction_bottom_at": "X", "distance_to_the_next_conduction_band_eV": 0.04, "hole_mass_mₑ": 0.41, "hole_density_of_states_mass_mₑ": 0.8, "effective_density_of_valence_states_at_300_K_per_cm3": 1.8e+19, "valence_top_at": "Γ", "distance_to_the_next_valence_band_eV": 0.0}, "ground_state": {"method": "r²SCAN", "program": "dft", "energy_above_hull_meV_per_atom": 134, "magnetic_order": "none"}, "notes_on_the_results": {"notes": ["Three bands meet at the valence top, to within 5 meV.", "The gap of these bands, 0.40 eV, is well under HSE06's with spin–orbit coupling, 1.02, but HSE06 can overstate the gaps of such compounds, so either may be the nearer."]}, "run_times": {"this_property": ["r²SCAN single point with band energies, 6 runs (4 atoms, 432 k-points): from 5 s (bands at 25 k-points) to 12 s (bands at 320 k-points) on 4 vCPUs (AMD EPYC), summing to 50 s.", "BoltzTraP2, band interpolation and Boltzmann transport (4 atoms, 6 bands, 362 irreducible k-points): 28 s on 4 vCPUs (AMD EPYC).", "Together these used 5.2 vCPU-minutes."]}}